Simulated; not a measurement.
{"material": "amorphous SiO₂/largely crystalline HfO₂ with an oxide layer of Sr, at 10.9×10¹⁴ cations/cm²", "family": "thinner and thicker dipole layers between amorphous silica and largely crystalline hafnia", "design": {"dopant": "Sr", "codopant": null, "share": 50, "cations": 12}, "added_cations_1e14_per_cm2": {"Sr": 10.88}, "method": "Learned potentials made this structure. NEP89 quenched the two films, and PET-MAD relaxed them, and then, with every mass set to 25 u, melted the middle of the stack at 5000 K, held it at 3200 K for 4.5 ps, cooled it to 1400 K in 9 ps and then to 100 K, and relaxed it. r²SCAN at 500 eV (PAW, Γ point, dipole correction) then relaxed it for up to 12 steps, towards 0.12 eV/Å. Atoms tagged 0 stayed where the potentials put them, and those tagged 2 moved as one body. The undoped stacks' and crystalline oxides' values were calculated beforehand in the DFT code, with the same PAW files. A threshold shift is the vacuum step of a blank, which is the same stack with a layer of HfO₂, less this stack's. The blank's layer has as many cations as this one. What HSE06 adds to the blank is taken from a blank with eight. No cell was tested for whether bonds still join the silica to the hafnia.", "check_against_measurements": "At this dose the method failed its check. With La, Al and Y, mean shifts from the blank were 0.37 V off, where predicting no shift gives 0.29, though the three came out in the measured order. From the stack with no layer, which wasn't the check's zero, they were 0.20 V off. The measured values were interpolated or scaled from other doses, and the other elements and quantities are unchecked at this one. Measured with Sr alone, in other stacks: the most negative of five caps of unknown dose (Kirsch et al., Applied Physics Letters, 2008), whose shifts were 0.25 to 0.6 V in size (Sivasubramani et al., VLSI Symposium 2007).", "limits": "There is no silicon channel, gate metal or fixed charge, and the layer was put at the interface by hand. The potentials have no explicit long-range electrostatics. PET-MAD's energies favour large dipoles more than r²SCAN's do, so it probably exaggerates differences between layers. The slab's free faces can set its gap. The melt's height is fixed by an assumed volume for each oxide, which the added thickness mostly repeats.", "note": "This is one small glass. Its step scatters from glass to glass by 0.6 to 1.2 V, depending on the layer, so only the mean of many is a prediction. A state's shares are as the DFT code divides it among the atoms, and another division would give other shares.", "zero_of_the_shifts": "The blank only adds HfO₂ to HfO₂, which should shift nothing, yet its vacuum step lies 0.41 ± 0.05 V from that of the stack with no layer, for an unknown cause. So the zero of these shifts is unsure by about that much, and those from the blank were mostly more negative than the measured ones.", "threshold_shift_of_all_cells_V": {"mean": -1.608, "standard_error": 0.092, "cells": 128, "mean_from_the_stack_with_no_layer": -1.198}, "r2SCAN": {"vacuum_step_hafnia_less_silica_eV": 0.399, "slab_gap_eV": 3.642, "highest_filled_state_shares": {"O": 0.95, "Si": 0.0, "Hf": 0.03, "Sr": 0.01}, "lowest_empty_state_shares": {"O": 0.71, "Si": 0.23, "Hf": 0.0, "Sr": 0.06}, "threshold_shift_V": -2.486, "largest_force_left_eV_per_angstrom": 0.075, "dopants": {"Sr": {"effective_coordination_number": 5.58, "oxygen_bond_angstrom": 2.53, "share_of_its_oxygens_on_Si": 0.79, "share_of_its_oxygens_on_Hf": 0.28}}, "Si_O_Si_bridges": 37, "oxygens_on_one_Si": 23, "O_O_bonds": 0}, "structure_from_the_learned_potentials": {"cell_angstrom": [10.5, 10.5, 30.0], "elements": "O O Si O Si O O O O O Si Si O O O O O O O Si O O Si O O O O O Si O O O O Si O Si O Si O O Si O O O Si O O O Si O Si Si Si Si Si O O O O O O O O O Si Si Si Si O Si O Si O O O Hf O O O O O O O Hf Hf O O O O O Hf Hf O O O O O O Hf Hf O O Hf O Hf O O Hf Hf O Hf Hf O O Hf O Hf O O Hf O O O O O O Hf O Hf O O Hf O O O Hf O Hf Hf O O Hf Hf O Sr O Sr O O O Sr Sr Sr O Sr Sr O O O Sr O O Sr Sr Sr O Sr O", "tags": "111011001000011111000100110010101011101010011011010000000011000001111111212212121112222111212211112111111221122112221222212122221122111211222112111111111111111111111111", "positions_angstrom": [[8.473, 0.527, 14.27], [10.278, 4.596, 9.576], [1.343, 0.76, 9.243], [2.556, 7.418, 8.608], [9.945, 0.467, 14.887], [6.474, 5.168, 17.078], [2.048, 0.667, 7.781], [3.734, 3.728, 5.847], [1.324, 9.652, 9.741], [0.396, 8.59, 7.563], [4.088, 7.032, 8.258], [5.14, 9.681, 6.728], [4.251, 5.845, 7.17], [4.065, 3.024, 13.351], [1.179, 7.117, 14.006], [6.956, 2.877, 16.058], [7.505, 7.325, 12.158], [7.95, 3.609, 12.589], [7.866, 5.01, 7.458], [4.957, 4.532, 6.532], [5.914, 10.472, 7.93], [8.281, 10.472, 9.148], [1.022, 4.642, 8.421], [4.654, 8.32, 7.468], [8.649, 2.081, 10.674], [6.558, 8.891, 10.113], [7.579, 8.41, 7.759], [7.849, 2.363, 8.198], [6.082, 3.579, 17.197], [9.134, 9.117, 5.686], [4.447, 3.191, 17.109], [1.551, 3.405, 7.509], [7.19, 4.182, 9.889], [1.189, 8.236, 8.911], [3.072, 5.304, 14.177], [9.073, 7.28, 12.518], [0.592, 4.394, 14.197], [7.139, 3.821, 8.278], [6.069, 2.175, 11.287], [9.204, 5.132, 5.315], [4.421, 4.606, 13.393], [6.347, 9.361, 5.653], [3.873, 10.435, 6.055], [2.042, 5.097, 9.582], [10.464, 7.705, 14.997], [7.524, 7.031, 5.572], [1.534, 5.384, 11.964], [0.467, 1.211, 13.819], [2.306, 0.413, 6.197], [1.952, 1.607, 10.441], [7.704, 5.474, 5.91], [7.001, 9.549, 8.753], [0.225, 5.644, 5.703], [2.143, 3.384, 5.967], [7.676, 8.526, 6.133], [5.615, 3.677, 7.748], [6.231, 4.824, 5.503], [2.024, 1.841, 5.464], [5.033, 6.656, 9.471], [10.372, 1.379, 8.838], [0.423, 7.21, 5.247], [0.58, 5.734, 7.297], [1.295, 9.807, 5.532], [1.266, 4.502, 5.138], [0.193, 8.676, 5.972], [7.362, 3.075, 11.201], [0.584, 5.736, 10.632], [8.816, 1.478, 9.162], [9.672, 6.001, 11.624], [1.543, 5.551, 13.632], [9.163, 7.049, 14.195], [4.399, 9.637, 14.238], [9.01, 6.825, 23.027], [9.324, 0.115, 19.147], [7.26, 9.578, 24.801], [5.513, 8.289, 24.421], [1.712, 2.638, 19.386], [2.014, 4.305, 22.837], [3.543, 8.37, 20.735], [3.764, 1.895, 24.86], [8.698, 5.276, 18.903], [5.595, 10.126, 13.276], [7.304, 5.458, 21.175], [9.016, 3.046, 24.425], [0.262, 0.461, 23.326], [5.518, 4.297, 22.84], [0.266, 1.895, 24.854], [3.632, 0.374, 21.265], [0.282, 0.314, 21.287], [2.272, 1.464, 17.209], [9.011, 8.29, 24.419], [9.246, 9.332, 20.678], [3.757, 9.579, 24.795], [7.261, 7.138, 24.848], [2.304, 5.628, 19.18], [5.67, 5.019, 14.308], [3.809, 5.457, 21.26], [8.468, 7.866, 19.644], [7.262, 5.706, 23.321], [5.186, 9.728, 20.704], [7.176, 0.05, 20.936], [5.789, 8.251, 19.457], [3.889, 6.853, 19.483], [7.334, 2.847, 20.967], [1.889, 9.676, 20.744], [3.759, 7.14, 24.847], [3.762, 4.335, 24.793], [2.191, 4.248, 20.618], [0.388, 1.312, 18.376], [0.258, 9.581, 24.792], [3.76, 5.708, 23.321], [7.162, 6.586, 18.721], [3.998, 3.09, 20.273], [7.266, 1.893, 24.862], [3.762, 0.461, 23.333], [0.264, 4.336, 24.788], [5.81, 9.36, 17.596], [5.516, 9.548, 22.842], [2.013, 6.828, 23.023], [5.516, 3.044, 24.428], [2.015, 1.576, 23.039], [6.346, 2.996, 18.739], [5.512, 6.822, 23.031], [1.504, 10.193, 18.859], [2.009, 9.551, 22.837], [9.014, 4.3, 22.838], [2.015, 3.047, 24.423], [5.515, 1.572, 23.046], [3.64, 1.998, 18.553], [4.607, 0.192, 18.885], [9.013, 1.576, 23.041], [7.264, 0.458, 23.334], [0.269, 4.977, 21.02], [0.462, 8.263, 20.665], [6.867, 7.741, 17.108], [2.011, 8.292, 24.416], [9.395, 2.623, 19.271], [5.698, 4.111, 20.711], [0.261, 5.71, 23.315], [7.266, 4.334, 24.796], [9.006, 9.551, 22.84], [8.904, 4.211, 20.592], [7.702, 1.443, 19.375], [0.262, 7.14, 24.843], [6.252, 1.884, 14.033], [3.099, 0.116, 14.349], [2.254, 9.478, 16.628], [0.099, 9.354, 14.852], [4.54, 5.183, 11.91], [10.271, 0.961, 16.428], [3.882, 3.272, 10.669], [5.104, 7.495, 11.763], [2.35, 2.442, 15.014], [0.204, 7.34, 16.504], [7.693, 10.025, 12.082], [1.477, 9.667, 12.682], [0.406, 7.215, 9.89], [7.023, 0.33, 17.864], [9.783, 8.674, 12.176], [7.677, 6.648, 9.783], [3.737, 7.793, 17.738], [3.899, 8.166, 13.779], [10.396, 3.015, 12.287], [4.751, 6.674, 15.796], [0.135, 6.718, 18.812], [5.459, 5.606, 19.334], [7.957, 4.86, 14.958], [4.887, 9.514, 15.83]]}, "structure_after_r2SCAN": {"cell_angstrom": [10.5, 10.5, 30.0], "elements": "O O Si O Si O O O O O Si Si O O O O O O O Si O O Si O O O O O Si O O O O Si O Si O Si O O Si O O O Si O O O Si O Si Si Si Si Si O O O O O O O O O Si Si Si Si O Si O Si O O O Hf O O O O O O O Hf Hf O O O O O Hf Hf O O O O O O Hf Hf O O Hf O Hf O O Hf Hf O Hf Hf O O Hf O Hf O O Hf O O O O O O Hf O Hf O O Hf O O O Hf O Hf Hf O O Hf Hf O Sr O Sr O O O Sr Sr Sr O Sr Sr O O O Sr O O Sr Sr Sr O Sr O", "tags": "111011001000011111000100110010101011101010011011010000000011000001111111212212121112222111212211112111111221122112221222212122221122111211222112111111111111111111111111", "positions_angstrom": [[8.212, 0.551, 14.093], [10.234, 4.588, 9.521], [1.308, 0.758, 9.225], [2.556, 7.418, 8.608], [9.675, 0.481, 14.723], [6.08, 5.094, 16.879], [2.048, 0.667, 7.781], [3.734, 3.728, 5.847], [1.309, 9.655, 9.73], [0.396, 8.59, 7.563], [4.088, 7.032, 8.258], [5.14, 9.681, 6.728], [4.251, 5.845, 7.17], [3.819, 3.043, 13.174], [0.945, 7.125, 13.9], [6.63, 2.819, 15.895], [7.3, 7.26, 12.099], [7.848, 3.632, 12.558], [7.866, 5.01, 7.458], [4.957, 4.532, 6.532], [5.914, 10.472, 7.93], [8.265, 10.466, 9.169], [1.022, 4.642, 8.421], [4.654, 8.32, 7.468], [8.591, 2.076, 10.665], [6.478, 8.887, 10.07], [7.579, 8.41, 7.759], [7.849, 2.363, 8.198], [5.67, 3.515, 16.966], [9.134, 9.117, 5.686], [4.046, 3.123, 16.787], [1.551, 3.405, 7.509], [7.153, 4.171, 9.878], [1.189, 8.236, 8.911], [2.876, 5.316, 14.095], [8.866, 7.259, 12.438], [0.394, 4.416, 14.202], [7.139, 3.821, 8.278], [6.003, 2.156, 11.235], [9.204, 5.132, 5.315], [4.188, 4.619, 13.249], [6.347, 9.361, 5.653], [3.873, 10.435, 6.055], [2.014, 5.103, 9.583], [10.228, 7.725, 14.876], [7.524, 7.031, 5.572], [1.322, 5.318, 11.945], [0.236, 1.202, 13.69], [2.306, 0.413, 6.197], [1.887, 1.623, 10.411], [7.704, 5.474, 5.91], [7.001, 9.549, 8.753], [0.225, 5.644, 5.703], [2.143, 3.384, 5.967], [7.676, 8.526, 6.133], [5.615, 3.677, 7.748], [6.231, 4.824, 5.503], [2.024, 1.841, 5.464], [5.046, 6.632, 9.443], [10.336, 1.352, 8.794], [0.423, 7.21, 5.247], [0.58, 5.734, 7.297], [1.295, 9.807, 5.532], [1.266, 4.502, 5.138], [0.193, 8.676, 5.972], [7.291, 3.066, 11.182], [0.456, 5.737, 10.601], [8.795, 1.473, 9.168], [9.502, 6.014, 11.513], [1.336, 5.557, 13.598], [8.942, 7.027, 14.105], [4.12, 9.636, 14.036], [8.591, 6.774, 22.759], [8.916, 0.066, 18.905], [6.841, 9.527, 24.533], [5.094, 8.238, 24.153], [1.343, 2.582, 19.14], [1.595, 4.254, 22.569], [3.133, 8.312, 20.462], [3.345, 1.844, 24.592], [8.316, 5.209, 18.631], [5.361, 10.027, 13.083], [6.897, 5.42, 20.88], [8.597, 2.995, 24.157], [-0.157, 0.41, 23.059], [5.099, 4.246, 22.572], [-0.153, 1.844, 24.586], [3.218, 0.322, 20.99], [-0.114, 0.282, 21.006], [1.96, 1.359, 17.035], [8.592, 8.239, 24.152], [8.838, 9.289, 20.437], [3.338, 9.528, 24.527], [6.842, 7.086, 24.58], [1.91, 5.564, 18.911], [5.468, 5.007, 14.122], [3.391, 5.414, 20.996], [8.085, 7.815, 19.408], [6.843, 5.655, 23.053], [4.77, 9.659, 20.457], [6.766, 0.002, 20.67], [5.418, 8.175, 19.246], [3.493, 6.78, 19.23], [6.929, 2.805, 20.691], [1.482, 9.608, 20.495], [3.34, 7.088, 24.579], [3.343, 4.284, 24.525], [1.786, 4.199, 20.363], [0.021, 1.25, 18.191], [-0.162, 9.53, 24.524], [3.341, 5.657, 23.053], [6.776, 6.514, 18.538], [3.585, 3.034, 20.069], [6.847, 1.842, 24.594], [3.344, 0.41, 23.065], [-0.155, 4.285, 24.52], [5.49, 9.289, 17.389], [5.097, 9.497, 22.574], [1.594, 6.777, 22.755], [5.097, 2.992, 24.16], [1.596, 1.524, 22.771], [5.826, 2.877, 18.502], [5.093, 6.771, 22.763], [1.074, 10.07, 18.605], [1.59, 9.5, 22.569], [8.595, 4.249, 22.57], [1.596, 2.996, 24.155], [5.096, 1.521, 22.778], [3.318, 1.95, 18.338], [4.239, 0.112, 18.63], [8.594, 1.525, 22.773], [6.844, 0.407, 23.066], [-0.138, 4.933, 20.752], [0.044, 8.212, 20.466], [6.543, 7.665, 16.902], [1.592, 8.24, 24.148], [8.994, 2.574, 19.02], [5.284, 4.05, 20.466], [-0.158, 5.659, 23.047], [6.848, 4.283, 24.528], [8.587, 9.5, 22.573], [8.508, 4.154, 20.331], [7.308, 1.385, 19.119], [-0.157, 7.089, 24.575], [5.943, 1.823, 13.899], [2.92, 0.218, 14.157], [1.978, 9.423, 16.458], [-0.174, 9.369, 14.698], [4.274, 5.223, 11.778], [9.919, 1.003, 16.251], [3.784, 3.237, 10.598], [4.92, 7.526, 11.7], [2.144, 2.461, 14.928], [0.006, 7.394, 16.379], [7.519, 10.033, 12.007], [1.289, 9.659, 12.58], [0.399, 7.232, 9.894], [6.655, 0.288, 17.583], [9.556, 8.653, 12.065], [7.543, 6.638, 9.769], [3.425, 7.731, 17.49], [3.484, 8.23, 13.532], [10.274, 3.055, 12.264], [4.512, 6.673, 15.593], [-0.254, 6.674, 18.632], [5.043, 5.526, 19.08], [7.718, 4.8, 14.911], [4.606, 9.426, 15.605]]}, "run_times": ["melt and quench of 2 cells with the learned potential PET-MAD, 64 runs (168 atoms): 3,206 to 5,577 s each on 4 vCPUs (AMD EPYC, Intel Xeon).", "r²SCAN relaxation, 128 runs (168 atoms): 98 to 1,326 s each on 16 vCPUs (AMD EPYC, Intel Xeon).", "HSE06 single point, 4 runs (168 atoms): 426 to 1,154 s each on 16 vCPUs (AMD EPYC, Intel Xeon)."]}